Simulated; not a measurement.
{"formula": "LaPd8Au4", "space_group": "I4/mmm", "property": "relaxed structure and formation energy", "method": {"name": "r²SCAN", "program": "our DFT code", "known_error": "On alloys and other crystals with few anions or none in our tests, it missed measured formation enthalpies by 0.05 eV per atom and volumes by 1.5% on average. Its competing phases and elements may have used any of our builds. Put on one zero, their energies agreed within 0.13 meV per atom in nine of ten, but about one magnetic run in fifty ended in another state."}, "notes": ["A learned potential took the relaxation's first steps, and DFT finished it. No distortion of lower symmetry was looked for, except any that an order of spins or orbitals brings, so the crystal may be unstable against one.", "The values with spin–orbit coupling rest on a further run, with no atom moved. All the others leave it out. In our tests on six compounds, our DFT code and VASP differed by 0.01 eV per atom on average in the coupling's effect on the formation energy.", "The hull is built from a list of measured and predicted phases of these elements, in the same method. Most of those were relaxed by a learned potential and then loosely by DFT, which in a few left the potential's cell as it was.", "In our tests the cohesive energies of 22 transition metals missed by 0.4 eV per atom on average, and a compound carries its elements' errors in proportion.", "The states at the Fermi level are averaged over about 0.1 eV.", "A label such as Pd1 counts that element's sites, in the structure's order.", "The formation energy is relative to double hcp La, fcc Pd (ferromagnetic in r²SCAN, unlike the real metal; the moments lower that metal by about 10 meV per Pd atom) and fcc Au.", "Our list of phases has no other structure of this formula, so none was compared."], "values": {"formation_energy_eV_per_atom": -0.291, "energy_above_hull_meV_per_atom": 55, "cohesive_energy_eV_per_atom": 4.17, "band_gap_eV": 0.0, "states_at_fermi_level_per_eV_per_atom": 0.54, "unenhanced_sommerfeld_coefficient_mJ_per_K2_per_mol_of_atoms": 1.26, "density_g_per_cm3": 12.93, "volume_Å3_per_atom": 17.57, "magnetic_order": "none", "formation_energy_with_spin_orbit_eV_per_atom": -0.303, "band_gap_with_spin_orbit_eV": 0.0, "states_at_fermi_level_with_spin_orbit_per_eV_per_atom": 0.58, "dimensions_of_bonding": 3, "is_polar": false, "nearest_neighbours_Å": {"Pd–Au": 2.68, "Pd–Pd": 2.74, "La–Pd": 3.23}, "neighbours": {"La": "12 Pd (4 at 3.23 and 8 at 3.36 Å) and 8 Au at 3.52 Å", "Pd1": "9 Pd (5 at 2.74 to 2.97 and 4 at 3.32 Å), 4 Au at 2.82 Å and 1 La at 3.23 Å", "Pd2": "4 Au at 2.68 Å, 6 Pd (2 at 2.83, 2 at 2.94 and 2 at 2.97 Å) and 2 La at 3.36 Å [distorted icosahedron]", "Au": "8 Pd (4 at 2.68 and 4 at 2.82 Å), 2 Au at 2.70 Å and 2 La at 3.52 Å [icosahedron]"}, "lowest_mixture_of_other_formulas": [{"formula": "La2Pd7Au3", "space_group": "Pmm2", "share_of_atoms": 0.462, "formation_energy_eV_per_atom": -0.656, "structure_is_from": "our own calculations"}, {"formula": "Pd3Au", "space_group": "Pm-3m", "share_of_atoms": 0.308, "formation_energy_eV_per_atom": -0.055, "structure_is_from": "the Materials Project"}, {"formula": "PdAu", "space_group": "I4_1/amd", "share_of_atoms": 0.231, "formation_energy_eV_per_atom": -0.111, "structure_is_from": "our own calculations"}], "energy_above_that_mixture_meV_per_atom": 55}, "structure": {"cell": {"a": 9.199, "c": 5.398}, "sites": [["La", "2a", 0, 0, 0], ["Pd", "8i", 0.351, 0, 0], ["Pd", "8j", 0.2827, 0.5, 0], ["Au", "8f", 0.25, 0.25, 0.25]], "relaxed_in": "r²SCAN", "before_relaxation": {"source": "a calculated one from the Alexandria database", "space_group": "I4/mmm", "cell": {"a": 9.272, "c": 5.463}, "sites": [["La", "2a", 0, 0, 0], ["Pd", "8i", 0.3511, 0, 0], ["Pd", "8j", 0.2843, 0.5, 0], ["Au", "8f", 0.25, 0.25, 0.25]]}}, "notes_on_the_results": {"notes": ["No lower state came from starting with parallel spins."]}, "run_times": {"relaxation_and_ground_state": ["The learned potential PET-MAD, first guess at the structure, which DFT may not use (13 atoms): 11 s on 4 vCPUs (Intel Xeon).", "Our DFT code, r²SCAN single point, 5 runs (13 atoms): from 15 s (160 k-points, light settings) to 38 s (160 k-points, spin-polarised, light settings) on 4 vCPUs (Intel Xeon), summing to 2.2 min.", "Our DFT code, r²SCAN relaxation, 2 runs (13 atoms): 13 s (384 k-points, 4 steps) and 25 s (160 k-points, 5 steps) on 16 vCPUs (Intel Xeon).", "Our DFT code, r²SCAN single point with band energies (13 atoms, 180 k-points, bands at 129 k-points): 38 s on 16 vCPUs (Intel Xeon).", "Our DFT code, r²SCAN single point with density of states (13 atoms, 6×6×6 k-mesh, 12×12×12 k-mesh for the density of states): 26 s on 16 vCPUs (Intel Xeon).", "Our DFT code, r²SCAN+SOC single point with density of states (13 atoms, 6×6×6 k-mesh, 12×12×12 k-mesh for the density of states): 85 s on 16 vCPUs (Intel Xeon).", "Together these used 60 vCPU-minutes."]}}